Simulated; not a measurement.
{"formula": "Hg2P3Cl", "space_group": "C2/c", "property": "point defect", "of": {"defect": "F on Cl's site"}, "method": {"name": "DD-RSH-CAM supercell at one k-point, with the atoms held where r²SCAN left them after a search in PBEsol, and corrected for its size", "program": "VASP 6.6.1, with our DFT code for the band gap and the permittivities, and pydefect 0.10.1 for the correction"}, "notes": ["Charges from +2 to −2 were calculated, in a supercell of 48 atoms whose images lie 10.2 Å apart. There, at one mean-value k-point, away from Γ, VASP relaxed 17 defect structures with PBEsol, and then, with r²SCAN, the best at each charge that the defect held. A relaxation stops, often at its first step in the second functional, once it is predicted to gain under 4 meV more in the first or 8 meV in the second, and that gain is counted. One that runs out of steps may have up to 50 meV left. The size correction (after Kumagai and Oba) uses a static permittivity of 17 to 22 by axis.", "VASP then ran DD-RSH-CAM on three of the defect's structures and on the perfect cell, with the atoms held. Those are the states that were stable in r²SCAN or might become so, and the hybrid hasn't tested any other charge. The valence-band top is the perfect cell's highest level, moved by r²SCAN's step from its k-point to the true top, and the gap of 1.8 eV is DD-RSH-CAM's by our DFT code. These values leave out spin–orbit coupling, which hardly changes the ground state's gap. DD-RSH-CAM's share of exact exchange falls from 100% at short range to 10% at long range, which is the inverse of the crystal's electronic permittivity, and is half way between at 0.4 Å.", "An electron that might trap itself beside it wasn't sought. Only the nearest neighbours are listed, so longer bonds may be left out.", "The remaining notes are on the crystal's structure and ground state.", "The gap in r²SCAN is typically 20 to 30% too narrow, by our tests."], "structure": {"cell": {"a": 7.902, "b": 8.888, "c": 7.697, "beta": 97.99}, "sites": [["Hg", "8f", 0.2238, 0.1352, 0.1673], ["P", "4e", 0, 0.306, 0.25], ["P", "8f", 0.117, 0.4426, 0.4736], ["Cl", "4e", 0, 0.8722, 0.25]], "relaxed_in": "r²SCAN", "starting_structure": "a calculated one from the Materials Project"}, "values": {"host_band_gap_eV": 1.76, "stable_charges": [0], "transition_levels": []}, "ground_state": {"method": "r²SCAN", "program": "our DFT code", "energy_above_hull_meV_per_atom": 0, "magnetic_order": "none"}, "notes_on_the_results": {"notes": ["The defect is neutral at every Fermi level, with no level found in the gap. No positive state was found to be stable in the gap. No negative state was found to be stable in the gap (though the crossing (0/−2) lies only 0.05 eV inside the conduction band).", "Counting from the valence-band top, the study from r²SCAN's energies, in HSE06's gap of 1.7 eV, has (0/−2) at 1.73 eV. That puts (0/−2) 0.01 eV below HSE06's conduction-band bottom.", "At a charge of 0, it has 4 Hg at 2.50 to 3.57 Å, where Cl had 6 Hg at 3.04 to 3.45 Å (of which 2 Hg are now 3.36 to 3.42 Å away), and lies 0.4 Å off the site."], "on_the_method": {"known_error": "This sort of defect wasn't checked systematically, but donors' levels deeper than 0.1 eV were 0.4 eV from measured ones on average, and anion vacancies' 0.2 eV."}}, "run_times": {"this_property": ["Our DFT code, r²SCAN DFPT permittivity and Born charges with their ground state (12 atoms, 60 k-points, further k-points of its own for the field's response): 44 s on 16 vCPUs (AMD EPYC).", "Our DFT code, RPA@r²SCAN dielectric matrix at one q-point with its ground state (12 atoms, 2 k-points, 1,117 empty bands, 150 eV screening cutoff): 20 s on 16 vCPUs (AMD EPYC).", "Our DFT code, DD-RSH-CAM single point (12 atoms, 63 k-points): 3.3 min on 16 vCPUs (Intel Xeon).", "Our DFT code, DD-RSH-CAM's screened stand-in single point with band energies (12 atoms, 63 k-points, bands at 3 k-points): 2.8 min on 16 vCPUs (AMD EPYC).", "Our DFT code, r²SCAN single point (12 atoms, 36 k-points): 8 s on 4 vCPUs (AMD EPYC).", "Our DFT code, r²SCAN single point (12 atoms, 192 k-points): 7 s on 16 vCPUs (AMD EPYC).", "Our DFT code, HSE06 single point with band energies (12 atoms, 63 k-points, bands at 3 k-points): 2.4 min on 16 vCPUs (AMD EPYC).", "Our DFT code, r²SCAN single point with band energies (12 atoms, 75 k-points, bands at 4 k-points): 11 s on 4 vCPUs (AMD EPYC).", "Our DFT code, r²SCAN DFPT Γ-point phonons, permittivity and Born charges with their ground state (12 atoms, 60 k-points, further k-points of its own for the field's response): 69 s on 16 vCPUs (Intel Xeon).", "pydefect, finite-size charge corrections, 17 runs: 2 to 3 s each on 4 vCPUs, summing to 39 s.", "Its runs, timed or not, include those on the perfect crystal, and the semilocal search for the defect's structures."]}}